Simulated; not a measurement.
{"step": "cyclo[C(CH2CH3)(SiH)CHCHCHCH]* → (EtCp)* + SiH*", "abbreviations": {"EtCp": "ethylcyclopentadienyl, C7H9"}, "face": "IrSi(011)", "about": "Part of a network of reactions for the thermal atomic layer deposition of IrSi on itself. The slab was cut from the crystal at rev-vdW-DF2's lattice (a = 5.556, b = 3.295, c = 6.265 Å), and is 7.4 Å thick, with its lowest 50% of atoms held and Si outermost. In rev-vdW-DF2 it had the lowest surface energy, by only 1 to 3%, of 38 endings of 9 low-index faces that aren't polar, each in its smallest cell, at chemical potentials midway between those of the film's equilibria with its two neighbouring solids. In rev-vdW-DF2's tests of this slab with Cl, CO and an adatom, a finer k-mesh than the energies' moved an energy of adsorption by up to 0.03 eV (1.6%), and more held layers by 0.07 eV (4.1%), where the percentages are of those energies' mean size.", "method": "Plane-wave PAW DFT in our DFT code. rev-vdW-DF2 made the structures and vibrations, from starts that learned potentials proposed, and r²SCAN+rVV10, optB88-vdW and RPBE are single points on those structures. optB88-vdW is close kin to rev-vdW-DF2, so their agreement shows little, and RPBE has no dispersion, so it binds large fragments too weakly. A star marks what is adsorbed. Each fragment is alone in its cell on a clean face, where a film that grows is crowded and rough. Energies are electronic, with no zero-point energy unless they say so. The slab is Ir48Si48, with its lowest 48 atoms held, in a cell of 1.57 nm² by 27.5 Å, with a dipole correction. Its k-mesh is 2×2 shifted for structures and 2×2 shifted for energies, which are extrapolated from a Gaussian smearing of 0.2 eV. Each energy had a search for lower electronic states. rev-vdW-DF2's also tested for a magnet, and the other methods have spin only where it found one. Wavenumbers are with the slab held still, so by the reduced mass the stretch of a bond to one of its atoms is too low, by up to about half where that atom is much the lighter. Reactants and products are each at their lowest found, and apart, from runs that aren't among those timed here. Atoms count as bonded within 1.22 times the sum of their covalent radii plus 0.1 Å, and hollows of different stacking aren't told apart.", "search": "The learned potential PET-MAD began 18 scans and 40 guesses with the bonds half made, and refined the lowest, which it also tried at 24 other places. Another learned potential climbed from 32 copies of the lowest tops. A second search began from a low pose of cyclo[C(CH2CH3)(SiH)CHCHCHCH]* that DFT had relaxed. DFT tried 2 of the lowest paths, and a lower one may exist. Moves between sites and conformers are taken to be faster than the step. One calculator jumped between all these structures, which is the likely cause of any warning on its trajectory's energy.", "known_errors": ["Against 15 barriers of small molecules on Ru, Rh, Ir and NiAl, derived from measurements (three are those of functionals that match molecular beams, one of them RPBE), the mean absolute error was 0.41 eV (46% of the mean size) in rev-vdW-DF2, 0.50 (55%) in r²SCAN+rVV10, 0.35 (39%) in optB88-vdW and 0.16 (18%) in RPBE. On average rev-vdW-DF2 put the 7 from the gas 0.56 eV (77%) too low, the 5 splittings on the surface 0.29 eV (31%) too low and the 3 recombinations 0.28 eV (22%) too high. In rev-vdW-DF2, 29 differences between them of over 0.2 eV (0.87 on average) were 58% off, and 86% had the right sign. So rev-vdW-DF2 missed our pass mark (0.2 eV and 25%, with differences under 50% off and 85% right in sign). RPBE met it. Trends between faces are barely tested. No measured case had a halogen, a precursor or a large ligand, or was on Mo or a silicide.", "A random 162 steps were searched again on PET-MAD alone, about three times as hard and from another seed. In rev-vdW-DF2 its top was over 0.1 eV lower (about 14% of a typical barrier) in 24, and that much higher in 11. Only 10 of the lower ones were converged saddles that lead to the products, and those were at most 0.5 eV lower.", "As a test of the program alone, VASP made r²SCAN+rVV10 single points on the same structures for 1099 steps of smaller fragments without spin. Its barriers differed from our DFT code's by a mean 0.004 eV (0.6% of their mean size), and by at most 0.03."], "outcome": "On the lowest proposed path DFT found no saddle, and its start relaxed straight to the products. The top is no stationary point: DFT relaxed it with its reacting coordinates held where PET-MAD's path was highest, and with springs on any other bond within the adsorbate that was about to part.", "top_above_the_reactants_eV": {"rev-vdW-DF2": 0.49, "r²SCAN+rVV10": 0.45, "optB88-vdW": 0.58, "RPBE": 0.38, "range": "0.20 eV, 42% of their mean size (0.13 eV without RPBE)"}, "reaction_energy_eV": {"rev-vdW-DF2": 0.19, "r²SCAN+rVV10": 0.16, "optB88-vdW": 0.13, "RPBE": -0.13, "range": "0.32 eV, 210% of their mean size (0.06 eV without RPBE)", "signs": "differ, but only by RPBE's"}, "rates": {"about": "By transition-state theory, at kT/h over the highest in free energy of the top and the two sides, with no tunnelling, diffusion or count of equivalent paths. Where two fragments meet, a constant is per site, and is to be multiplied by both coverages. The adsorbate's atoms vibrate harmonically on a rigid slab, with imaginary modes and those under 50 cm⁻¹ raised to that, which understates the entropy of what is loosely bound.", "°C": [200, 300, 400], "forward": {"rev-vdW-DF2_zero_point_change_to_the_top_eV": -0.03, "rev-vdW-DF2_prefactor_over_the_top_at_300_°C_per_s": "4.3e+12", "log10_rate_constant_per_s": {"rev-vdW-DF2": [7.6, 8.5, 9.2], "r²SCAN+rVV10": [8.1, 8.9, 9.5], "optB88-vdW": [6.7, 7.8, 8.5], "RPBE": [8.8, 9.5, 10.0], "range": [2.1, 1.7, 1.5], "range_without_RPBE": [1.4, 1.1, 1.0]}}, "backward": {"rev-vdW-DF2_zero_point_change_to_the_top_eV": 0.0, "rev-vdW-DF2_prefactor_over_the_top_at_300_°C_per_s": "1.0e+12", "log10_rate_constant_per_s": {"rev-vdW-DF2": [8.8, 9.3, 9.7], "r²SCAN+rVV10": [8.9, 9.5, 9.9], "optB88-vdW": [7.3, 8.1, 8.7], "RPBE": [6.6, 7.6, 8.2], "range": [2.3, 1.9, 1.7], "range_without_RPBE": [1.6, 1.4, 1.2]}}}, "in_rev-vdW-DF2": {"apart": {"cyclo[C(CH2CH3)(SiH)CHCHCHCH]*": "Si to 2 Ir; C to 1 Si (×2); C to 1 Ir", "(EtCp)*": "C to 1 Si (×2); C to 1 Ir", "SiH*": "Si to 4 Ir and 2 Si"}, "along_the_path": {"top": {"eV_against_the_top_on_the_structures_mesh": 0.0, "parting_C8–Si9_Å": 2.27, "bonded": "Si to 2 Ir and 2 Si; C to 1 Si (×2); C to 1 Ir"}, "after": {"eV_against_the_top_on_the_structures_mesh": -0.25, "parting_C8–Si9_Å": 3.2, "bonded": "Si to 3 Ir and 2 Si; C to 1 Si (×2); C to 1 Ir"}}, "at_the_top": {"bonds_to_the_slab_Å": {"Si9–Ir(s)": [2.33, 2.45], "Si9–Si(s)": [2.74, 2.89], "C11–Si(s)": [1.91], "C13–Ir(s)": [2.2], "C15–Si(s)": [1.99]}, "own_bonds_Å": {"C1–C5": 1.53, "C5–C8": 1.52, "C8–Si9": 2.27, "Si9–H10": 1.5, "C8–C11": 1.52, "C11–C13": 1.54, "C13–C15": 1.54, "C8–C17": 1.4, "C15–C17": 1.45}, "bader_charge_e": -0.29, "bader_charges_e": {"C1": 0.03, "C5": 0.05, "C8": -0.24, "Si9": 1.52, "C11": -0.59, "C13": -0.1, "C15": -0.49, "C17": -0.04}, "work_function_eV": {"clean": 4.95, "with_it": 4.14}, "d_band_centre_of_the_bonded_atoms_when_clean_eV": -2.12, "largest_move_of_a_slab_atom_Å": 0.26, "wavenumbers_cm-1": "42 78 103 152 155 184 211 228 238 286 312 373 408 454 505 587 606 636 683 741 759 811 835 871 891 916 936 971 1003 1018 1037 1067 1103 1177 1203 1231 1246 1263 1324 1367 1421 1447 1456 1470 2054 2901 2935 2946 2963 2973 2998 3009 3017 3082", "structure_Å": "C1 0.00 0.00 4.64; H2 -0.93 0.28 4.13; H3 -0.19 -0.90 5.24; H4 0.25 0.82 5.33; C5 1.14 -0.22 3.65; H6 2.06 -0.52 4.21; H7 1.41 0.72 3.15; C8 0.93 -1.34 2.63; Si9 -0.22 -0.20 1.03; H10 -1.24 0.40 1.95; C11 2.11 -1.90 1.86; H12 3.07 -1.79 2.39; C13 1.73 -3.33 1.47; H14 2.44 -4.11 1.78; C15 0.28 -3.53 1.97; H16 0.06 -4.48 2.48; C17 -0.05 -2.33 2.72; H18 -0.98 -2.22 3.28; Si(s) -0.92 0.74 -1.61; Ir(s) -0.28 -1.54 -0.88; Ir(s) 1.29 1.01 -0.47; Si(s) 2.16 -1.19 0.09; Ir(s) 1.75 -3.55 -0.72; Si(s) -0.54 -3.72 0.17"}}, "notes": ["Another path has a saddle in rev-vdW-DF2, at +0.65 eV from this top."], "run_times": ["a search for a fragment's poses with the learned potential PET-MAD (114 atoms): 1,310 s on 16 vCPUs (Intel Xeon).", "a search for a step's saddles with the learned potential PET-MAD, 2 runs (114 atoms): 839 to 1,671 s each on 16 vCPUs (AMD EPYC, Intel Xeon).", "rev-vdW-DF2 search for a saddle and its ends in our DFT code, with the learned potential PET-MAD choosing the steps, 3 runs (114 atoms): 251 to 2,853 s each on 16 vCPUs (AMD EPYC, Intel Xeon).", "rev-vdW-DF2 relaxation of a slab in our DFT code (96 atoms): 55 s on 16 vCPUs (AMD EPYC).", "rev-vdW-DF2 single point on a slab in our DFT code, with a search for lower electronic states, 3 runs (96 to 114 atoms): 26 to 370 s each on 16 vCPUs (AMD EPYC).", "r²SCAN+rVV10 single point on a slab in our DFT code, with a search for lower electronic states, 2 runs (96 to 114 atoms): 161 to 229 s each on 16 vCPUs (AMD EPYC).", "optB88-vdW single point on a slab in our DFT code, with a search for lower electronic states, 2 runs (96 to 114 atoms): 31 to 183 s each on 16 vCPUs (AMD EPYC, Intel Xeon).", "RPBE single point on a slab in our DFT code, with a search for lower electronic states, 2 runs (96 to 114 atoms): 26 to 67 s each on 16 vCPUs (AMD EPYC).", "searches for saddles and their ends with a learned potential, and not DFT (114 atoms): 29 s on one shared H100.", "rev-vdW-DF2 force constants of an adsorbate by finite differences in our DFT code, 3 runs (114 atoms): 1,146 to 1,977 s each on 16 vCPUs (AMD EPYC, Intel Xeon)."]}